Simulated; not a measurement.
{"formula": "CsPbCl3", "space_group": "Pm-3m", "property": "the elastic constants, and the bulk, shear and Young's moduli, in HSE06", "method": {"name": "small strains in HSE06, starting from the crystal as relaxed in HSE06", "program": "dft", "run_in": "HSE06", "as_run": ["The DFT code strained the relaxed crystal in HSE06. Its stresses are corrected for a coarse k-mesh by runs of r²SCAN."], "in_general": "The crystal is relaxed in HSE06, with D3 dispersion if its ground state is in HSE06+D3 or has layers, chains or molecules, and strained slightly along each independent direction, in its magnetic order. Each cell's atoms are relaxed on a coarse k-mesh, and r²SCAN's change of stress on a fine one corrects for that, except in magnetic, correlated or nearly gapless insulators. The moduli are Hill's means at 0 K. The DFT code relaxes the crystal and each strained cell's atoms, and gives the stresses. Our own scripts combine them and fit the constants."}, "notes": ["The DFT code strained the relaxed crystal in HSE06. Its stresses are corrected for a coarse k-mesh by runs of r²SCAN."], "caution": "Some of these results are doubtful; see the notes after them.", "values": {"bulk_modulus_in_HSE06_in_GPa": 23, "shear_modulus_in_HSE06_in_GPa": 10, "Young's_modulus_in_HSE06_in_GPa": 26}, "structure": {"cell": {"a": 5.706}, "sites": [["Cs", "1a", 0, 0, 0], ["Pb", "1b", 0.5, 0.5, 0.5], ["Cl", "3c", 0, 0.5, 0.5]], "relaxed_in": "HSE06", "starting_structure": "a calculated one from the Materials Project"}, "notes_on_the_results": {"notes": ["Elastic constants in GPa (atoms relaxed under strains of about 1%): C₁₁ = 51.8, C₁₂ = 8.3, C₄₄ = 5.4.", "A polycrystal, by Hill's mean: bulk modulus 22.8 GPa, shear modulus 9.9 GPa, Young's modulus 25.9 GPa, Poisson's ratio 0.31. The crystal is so anisotropic that the mean is only a rough guide, since Reuss's and Voigt's bounds put the shear modulus between 7.8 and 12.0 GPa.", "Held at the hybrid's lattice and not its own, and with its atoms relaxed, r²SCAN gives a bulk modulus of 22.8 GPa and a shear modulus of 10.1 GPa."]}, "run_times": {"this_calculation": ["r²SCAN relaxation in a fixed cell for the elastic constants, 3 runs (5 atoms, 5×5×5 k-mesh, 1 step): 4 to 6 s each on 4 vCPUs (AMD EPYC), summing to 16 s.", "HSE06 relaxation in a fixed cell for the elastic constants, 2 runs (5 atoms, 32 k-points, 1 step): 12 to 20 s each on 16 vCPUs (AMD EPYC).", "r²SCAN single point for the elastic constants, 4 runs (5 atoms): from 2 s (32 k-points) to 3 s (5×5×5 k-mesh) on 4 vCPUs (AMD EPYC), summing to 10 s.", "Together these used 10 vCPU-minutes."]}}